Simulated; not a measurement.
{"formula": "C12H20N2O6", "space_group": "P-1", "property": "band gap under pressure", "method": {"name": "r²SCAN+rVV10, from cells of slightly less and more volume with the shape and atoms relaxed, at 0 K", "program": "dft", "known_error": "In our tests of r²SCAN on nine mostly stiff crystals without moments, the gap's dE/d ln V was on average 1.0 eV from the measured one and its dE/dP 7 meV per GPa, though a soft crystal's error per GPa can be many times that."}, "notes": ["Its molecules, chains or layers are only weakly bound to one another, so the modulus, and any slope per GPa, is rough.", "The remaining notes are on the crystal's structure and ground state.", "In a crystal of molecules, the gap in r²SCAN+rVV10 was typically 35 to 45% narrower than by G₀W₀ in our tests."], "caution": "Some of these results are doubtful; see the notes after them.", "values": {"gap_slope_with_pressure_meV_per_GPa": -68.4, "gap_slope_with_log_volume_eV": 0.93, "least_direct_gap_slope_with_log_volume_eV": 0.69, "hydrostatic_bulk_modulus_GPa": 13.5}, "structure": {"cell": {"a": 5.677, "b": 6.339, "c": 9.747, "alpha": 77.91, "beta": 79.32, "gamma": 70.65}, "sites": [["C", "2i", 0.0186, 0.3382, 0.2438], ["C", "2i", 0.0377, 0.8243, 0.8333], ["C", "2i", 0.1545, 0.1554, 0.0318], ["C", "2i", 0.2276, 0.411, 0.1483], ["C", "2i", 0.4168, 0.924, 0.5129], ["C", "2i", 0.4197, 0.8283, 0.3835], ["H", "2i", 0.0193, 0.9899, 0.7689], ["H", "2i", 0.067, 0.196, 0.9352], ["H", "2i", 0.0772, 0.2627, 0.3483], ["H", "2i", 0.1413, 0.5107, 0.7406], ["H", "2i", 0.2296, 0.7587, 0.8598], ["H", "2i", 0.222, 0.0154, 0.5485], ["H", "2i", 0.2885, -0.0143, 0.0345], ["H", "2i", 0.2833, 0.6382, 0.3152], ["H", "2i", 0.421, 0.3501, 0.9534], ["H", "2i", 0.473, 0.7822, 0.5984], ["O", "2i", 0.2696, 0.6988, 0.4057], ["O", "2i", 0.3308, 0.5444, 0.1721], ["O", "2i", 0.4563, 0.134, 0.7297], ["N", "2i", 0.2853, 0.3172, 0.0323]], "relaxed_in": "r²SCAN+rVV10", "starting_structure": "a measured one from the Crystallography Open Database"}, "ground_state": {"method": "r²SCAN+rVV10", "program": "dft", "energy_above_hull_meV_per_atom": 111, "band_gap_eV": 5.03, "magnetic_order": "none"}, "notes_on_the_results": {"notes": ["With 2% less and more volume (steps of 0.02 in ln V), and the shape and atoms relaxed, the pressure changes by +0.30 and −0.25 GPa, which is a bulk modulus of 13.5 GPa. Each 1% of volume changes a by 0.32%, b by 0.32% and c by 0.21%, and the angles too.", "The r²SCAN+rVV10 gap changes by −19 meV when squeezed and by +19 meV when stretched, so dE/d ln V is 0.93 eV and dE/dP is −68.4 meV per GPa.", "The least direct gap changes by −14 meV when squeezed and by +14 meV when stretched, so its dE/d ln V is 0.69 eV and its dE/dP is −50.7 meV per GPa.", "A slope of under 1 eV in the volume is within the method's error, so even its sign is unsure.", "The remaining notes are on the crystal's structure and ground state.", "Its volume ends 7% smaller than in the measured structure from which it began. The calculation leaves out thermal and zero-point expansion."]}, "run_times": {"this_property": ["r²SCAN+rVV10 relaxation in a fixed cell, 11 runs (40 atoms, 126 k-points): from 20 s (1 step) to 1.9 min (11 steps) on 16 vCPUs, summing to 8.5 min.", "r²SCAN+rVV10 single point with band energies, 3 runs (40 atoms, 32 k-points): from 13 s (bands at 65 k-points) to 16 s (bands at 98 k-points) on 16 vCPUs (Intel Xeon), summing to 44 s.", "Together these used 2.5 vCPU-hours."]}}